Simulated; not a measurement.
{"formula": "CoCN2", "space_group": "P6_3/mmc", "property": "refractive index and optical absorption", "method": {"name": "r²SCAN by independent particles, moved to HSE06's gap, without excitons, local fields, phonons or spin–orbit coupling", "program": "dft", "known_error": "We have no test on magnets, and in our tests on 54 other crystals with direct gaps over 1.2 eV, it missed the refractive index measured below the gap by 3% on average."}, "notes": ["HSE06 can open a false gap in a magnetic chalcogenide, pnictide or intermetallic compound of V, Cr, Fe, Co or Ni that is really a metal, or make a real gap far too wide: in one of our tests three times the measured one.", "The onsets share the error of HSE06's gap. In our tests on 44 magnetic insulators of 3d metals, HSE06 missed the measured gap, mostly an edge of absorption, by 0.7 eV on average, and was usually too wide.", "The remaining notes are on the crystal's structure and ground state.", "r²SCAN can choose the wrong magnetic order, or give one to a crystal that really has none.", "r²SCAN puts the magnetic metals Cr, Fe and Co too low in energy beside many of their compounds, so this crystal's energy above the hull may be too high."], "caution": "Some of these results are doubtful; see the notes after them.", "values": {"refractive_index_at_long_wavelengths": 2.33, "electronic_permittivity": 5.43, "refractive_index_at_589_nm": 2.45, "refractive_index_at_589_nm_by_polarisation": {"across c": 2.07, "along c": 3.09}, "birefringence_at_long_wavelengths": 0.927, "birefringence_at_589_nm": 1.018, "abbe_number": 13, "onset_of_direct_absorption_at_1_per_μm_eV": 3.21, "onset_above_band_gap_eV": 0.02, "onset_of_direct_absorption_at_10_per_μm_eV": 3.38, "direct_absorption_at_589_nm_per_μm": 0, "efficiency_of_an_ideal_solar_cell_0.5_μm_thick_by_direct_absorption_percent": 2.7}, "structure": {"cell": {"a": 3.171, "c": 9.345}, "sites": [["Co", "2a", 0, 0, 0], ["C", "2c", "1/3", "2/3", 0.25], ["N", "4f", "1/3", "2/3", 0.1187]], "relaxed_in": "r²SCAN", "starting_structure": "a calculated one from the Materials Project"}, "ground_state": {"method": "r²SCAN", "program": "dft", "energy_above_hull_meV_per_atom": 109, "magnetic_order": "antiferromagnetic"}, "notes_on_the_results": {"notes": ["Every transition is moved up by 2.07 eV, which makes the least direct gap 3.20 eV, as in HSE06. That is also its band gap.", "The transition across r²SCAN's least direct gap, at A, is weak: its Kane energy 2|p|²/m is 0.14 eV, as a mean over polarisations (0.21 across c and 0.00 along c). That is summed over the 2 transitions within about 0.03 eV of the lowest. The first transition at that point whose mean Kane energy is 1 eV or more lies 1.38 eV higher.", "Some polarisation reaches 1 per μm at 3.20 eV, and at 3.44 eV all of them do, a spread of 0.24 eV. By axis, it is first reached at 3.20 eV across c and 3.44 eV along c.", "Up to 10 eV, the mean ε₂, smoothed, has 5 peaks, of which the lowest in energy and the most prominent are 3.3 at 3.5 eV, 8.0 at 4.4 eV, 5.2 at 5.7 eV and 6.4 at 8.2 eV.", "Sunlight (AM1.5G) offers 1.1 mA/cm² above the band gap of 3.20 eV, of which a film 500 nm thick on a mirror, with no reflection at its front, absorbs 1.0. With only the radiative loss of a perfect absorber with that gap, a film's efficiency would be 2.7%. That is as uncertain as the absorption near the edge.", "The shift exceeds the gap that it corrects, so the strength of the absorption near the edge is uncertain. Where that absorption is strong, the index is uncertain too, even at long wavelengths. In a magnet one shift for all transitions is crude, and those within an ion's own shell, which colour many such crystals, are missing.", "The remaining notes are on the crystal's structure and ground state.", "Without a U, the gap in r²SCAN of a compound with moments on an open d shell can be several times too narrow."]}, "run_times": {"this_property": ["HSE06 single point with band energies (8 atoms, 147 k-points, bands at 8 k-points, spin-polarised): 22 s on 16 vCPUs (AMD EPYC).", "r²SCAN single point with independent-particle optics, 2 runs (8 atoms, 576 k-points, spin-polarised): 38 s (1 k-point for the optics, 21 empty bands) and 5.8 min (31 empty bands) on 4 vCPUs (AMD EPYC).", "Together these used 32 vCPU-minutes."]}}